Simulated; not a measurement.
{"formula": "Rb5O2Br", "space_group": "Cmcm", "property": "spin–orbit splittings at the band edges", "method": {"name": "r²SCAN with spin–orbit coupling", "program": "dft", "known_error": "In our tests on 11 semiconductors with no atom heavier than tellurium, r²SCAN's split-off energies were typically 5% under the measured ones (in Carrier and Wei, arXiv:cond-mat/0403409), while its gaps are usually too narrow, and its spin splittings have had only one test against measurement (Sakano et al., arXiv:1205.3005)."}, "notes": ["The bands, and so the gap, were made self-consistent with spin–orbit coupling, with no atom moved.", "The crystal has an inversion, which with time reversal keeps every level twofold, so no band's spins are split.", "Coordinates of k are in the reciprocal axes of the conventional cell."], "caution": "The crystal's structure or ground state is in some doubt; see the notes after the results.", "values": {"r²SCAN_gap_without_the_coupling_eV": 0.92, "r²SCAN_gap_with_the_coupling_eV": 0.92, "valence_top_at": "zone-boundary point k = (0, 1, 0)", "conduction_bottom_at": "Γ", "valence_spin_splitting_meV": 0, "valence_spin_splitting_coefficient_α_eV_Å": 0, "conduction_spin_splitting_meV": 0, "conduction_spin_splitting_coefficient_α_eV_Å": 0}, "structure": {"cell": {"a": 5.682, "b": 12.537, "c": 13.965}, "sites": [["Rb", "4c", 0, 0.1979, 0.25], ["Rb", "8f", 0, 0.0526, 0.615], ["Rb", "8f", 0, 0.3392, 0.5273], ["O", "8f", 0, 0.1456, 0.0582], ["Br", "4c", 0, 0.4815, 0.25]], "relaxed_in": "r²SCAN+rVV10", "starting_structure": "a calculated one from the Alexandria database"}, "ground_state": {"method": "r²SCAN+rVV10", "program": "dft", "energy_above_hull_meV_per_atom": 55, "magnetic_order": "none"}, "notes_on_the_results": {"notes": ["Without the coupling, neither edge is a threefold level that lies clear of the other bands, so no split-off energy is given.", "The remaining notes are on the crystal's structure and ground state.", "The crystal's relaxation moved far from the starting structure.", "At its size, the gap in r²SCAN+rVV10 is typically 20 to 40% too narrow, by our tests, and can be under half the real one."]}, "run_times": {"this_property": ["r²SCAN single point, 2 runs (16 atoms): 15 s (24 k-points) and 33 s (80 k-points) on 4 vCPUs (Intel Xeon).", "r²SCAN single point with band energies (16 atoms, 48 k-points, bands at 59 k-points): 24 s on 16 vCPUs (Intel Xeon).", "r²SCAN single point with band energies (16 atoms, 48 k-points, bands at 9 k-points): 43 s on 4 vCPUs (Intel Xeon).", "r²SCAN+SOC single point with band energies (16 atoms, 30 k-points, with a search for the band edges over many further k-points): 20 s on 16 vCPUs (AMD EPYC).", "Together these used 18 vCPU-minutes."]}}